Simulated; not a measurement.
{"formula": "Rb2Sn4O7", "space_group": "P-1", "property": "relaxed structure and formation energy", "method": {"name": "r²SCAN", "program": "dft", "known_error": "On oxides and halides in our tests, it missed measured formation enthalpies by 0.07 eV per atom and volumes by 1% on average. Its competing phases and elements may have used any of our builds. Put on one zero, their energies agreed within 0.13 meV per atom in nine of ten, but about one magnetic run in fifty ended in another state."}, "notes": ["A learned potential took the relaxation's first steps, and DFT finished it. No distortion of lower symmetry was looked for, except any that an order of spins or orbitals brings, so the crystal may be unstable against one.", "The values with spin–orbit coupling rest on a further run, with no atom moved. All the others leave it out.", "The hull is built from a list of measured and predicted phases of these elements, in the same method. Most of those were relaxed by a learned potential and then loosely by DFT, which in a few left the potential's cell as it was.", "A label such as Rb1 counts that element's sites, in the structure's order.", "The formation energy is relative to bcc Rb, grey Sn and O₂ molecules.", "Our list of phases has no other structure of this formula, so none was compared.", "The gap in r²SCAN is typically 20 to 30% too narrow, by our tests."], "structure": {"cell": {"a": 6.364, "b": 7.319, "c": 10.125, "alpha": 79.94, "beta": 80.96, "gamma": 90}, "sites": [["Rb", "2i", 0.076, 0.3392, 0.1947], ["Rb", "2i", 0.4234, 0.6609, 0.8046], ["Sn", "2i", 0.0939, 0.8574, 0.1183], ["Sn", "2i", 0.2401, 0.1194, 0.5401], ["Sn", "2i", 0.2676, 0.6856, 0.4301], ["Sn", "2i", 0.403, 0.1427, 0.8821], ["O", "2i", 0.046, 0.8482, 0.3243], ["O", "2i", 0.1492, 0.9418, 0.9039], ["O", "2i", 0.1532, 0.3205, 0.8861], ["O", "2i", 0.2296, 0.8356, 0.5835], ["O", "2i", 0.3441, 0.6795, 0.1227], ["O", "2i", 0.3514, 0.0582, 0.0952], ["O", "2i", 0.4579, 0.1522, 0.6759]], "relaxed_in": "r²SCAN", "before_relaxation": {"source": "a guess, made by putting other elements into another crystal's structure, and relaxing or resizing it with learned potentials", "space_group": "P-1", "cell": {"a": 6.353, "b": 7.293, "c": 10.261, "alpha": 78.37, "beta": 81.1, "gamma": 90}, "sites": [["Rb", "2i", 0.0758, 0.3335, 0.1951], ["Rb", "2i", 0.4241, 0.6663, 0.8046], ["Sn", "2i", 0.0936, 0.856, 0.1198], ["Sn", "2i", 0.2397, 0.1221, 0.5428], ["Sn", "2i", 0.2671, 0.6869, 0.4315], ["Sn", "2i", 0.4033, 0.1442, 0.8806], ["O", "2i", 0.047, 0.8524, 0.3232], ["O", "2i", 0.1488, 0.9412, 0.906], ["O", "2i", 0.1542, 0.3238, 0.8819], ["O", "2i", 0.2307, 0.8357, 0.5809], ["O", "2i", 0.3427, 0.6764, 0.1281], ["O", "2i", 0.3521, 0.0585, 0.0928], ["O", "2i", 0.4586, 0.148, 0.677]]}}, "values": {"formation_energy_eV_per_atom": -1.71, "energy_above_hull_meV_per_atom": 0, "cohesive_energy_eV_per_atom": 4.36, "band_gap_eV": 1.92, "gap_is_direct": false, "least_direct_gap_eV": 2.03, "density_g_per_cm3": 5.49, "volume_Å3_per_atom": 17.63, "magnetic_order": "none", "formation_energy_with_spin_orbit_eV_per_atom": -1.703, "band_gap_with_spin_orbit_eV": 1.92, "least_direct_gap_with_spin_orbit_eV": 2.03, "dimensions_of_bonding": 3, "is_polar": false, "nearest_neighbours_Å": {"Sn–O": 2.04, "Rb–O": 2.84}, "neighbours": {"Rb1": "6 O at 2.84 to 3.11 Å [1 more O at 3.60 Å]", "Rb2": "6 O at 2.84 to 3.21 Å and 2 Rb at 3.18 and 3.19 Å [1 more O at 3.60 Å]", "Sn1 and Sn4": "6 O at 2.05 to 2.16 Å [SnO₆ octahedron, angles 79 to 102°]", "Sn2 and Sn3": "3 O at 2.04 to 2.14 Å [SnO₃ trigonal pyramid]", "O1 and O7": "3 Sn at 2.05 to 2.14 Å", "O2 and O6": "3 Sn at 2.11 to 2.16 Å and 2 Rb at 2.91 Å", "O3 and O5": "2 Sn at 2.05 to 2.06 Å (101 to 102° apart) and 3 Rb at 2.94 to 3.21 Å", "O4": "2 Sn at 2.04 and 2.05 Å (120° apart) and 2 Rb at 2.84 Å"}, "shortest_distances_of_other_pairs_Å": {"Sn–Sn": 3.16, "Rb–Sn": 3.73}, "lowest_mixture_of_other_formulas": [{"formula": "Rb2Sn3O7", "space_group": "Pnma", "share_of_atoms": 0.923, "formation_energy_eV_per_atom": -1.851, "structure_is_from": "the Materials Project"}, {"formula": "Sn", "share_of_atoms": 0.077}], "energy_above_that_mixture_meV_per_atom": -2}, "notes_on_the_results": {"notes": ["Through their 6 O, Sn1 and Sn4 each share edges with 4 Sn, and corners with 2 Sn (Sn–O–Sn 115 to 130°). Through their 3 O, Sn2 and Sn3 each share corners with 5 Sn (Sn–O–Sn 111 to 130°). That count leaves out Rb.", "The relaxed crystal is itself among the listed phases, one built by analogy with a form of Rb₂Pb₄O₇.", "No moments survive from a start with parallel spins.", "The band gap is indirect, from Γ to the zone-boundary point k = (0, 0, 0.5). The least direct gap lies at the zone-boundary point k = (0, 0, 0.5). Here k is in the reciprocal axes of the conventional cell."]}, "run_times": {"relaxation_and_ground_state": ["The learned potential PET-MAD, first guess at the structure, which DFT may not use (26 atoms): 22 s on 4 vCPUs (Intel Xeon).", "r²SCAN single point, 2 runs (26 atoms): 12 s (24 k-points, spin-polarised) and 13 s (90 k-points) on 16 vCPUs.", "r²SCAN single point (26 atoms, 18 k-points): 12 s on 4 vCPUs (Intel Xeon).", "r²SCAN relaxation (26 atoms, 24 k-points, 8 steps): 19 s on 16 vCPUs (Intel Xeon).", "r²SCAN single point with band energies, 2 runs (26 atoms, 24 k-points): 12 s (bands at 30 k-points) and 37 s (bands at 110 k-points) on 16 vCPUs (Intel Xeon).", "r²SCAN+SOC single point with band energies (26 atoms, 18 k-points, bands at 14 k-points): 22 s on 16 vCPUs (Intel Xeon).", "Together these used 33 vCPU-minutes."]}}